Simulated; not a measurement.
{"formula": "Rb4La3USe8", "space_group": "R-3m", "property": "magnetic ground state among collinear orders", "method": {"name": "r²SCAN+rVV10", "program": "dft", "known_error": "On compounds of Ce, Yb and the actinides in our tests, it told rightly whether a magnet has a net moment or is an antiferromagnet in 29 of 41, and gave moments to 30 of 43 that have no magnetic order. Its competing phases and elements may have used any of our builds. Put on one zero, their energies agreed within 0.13 meV per atom in nine of ten, but about one magnetic run in fifty ended in another state."}, "notes": ["The moments are spins alone, and a site's is that within a sphere whose radius is about 0.4 of its atom's shortest bond.", "The values with spin–orbit coupling rest on a further run, with no atom moved and the spins started along c. All the others leave it out. A small change in an actinide's spin doesn't show that the coupling matters little.", "A partly filled 5f shell has several states in r²SCAN, and a calculation can end in one that is up to 0.1 eV per atom above the lowest, with another gap and another ranking of the magnetic orders.", "The moments on uranium are the spins alone, without the orbital moment, which opposes the spin and is usually as large or larger. The real moments on uranium, and their order, may be quite different, or they may vanish.", "r²SCAN puts the filled 5f levels of uranium too high and the empty ones too low, so the real gap may be much wider than r²SCAN's."], "caution": "Some of these results are doubtful; see the notes after them.", "values": {"magnetic_order": "antiferromagnetic", "kind_of_order_is_decided_in_this_method": false, "net_moment_μB_per_formula_unit": 0.0, "site_moments_μB": {"U": [2.72, -2.72]}, "with_spin_orbit": {"sizes_of_spin_moments_μB": {"U": 2.53}}, "without_it_on_the_same_k_points": {"sizes_of_spin_moments_μB": {"U": 2.72}}, "list_of_orders": [{"order": "parallel spins", "energy_meV_per_magnetic_atom": 0}, {"order": "the ground state's order (spins opposed in 2/3 of the U–U pairs at 8.82 Å and 1/3 at 9.39 Å)", "energy_meV_per_magnetic_atom": 0.0}, {"order": "spins opposed in none of the U–U pairs at 8.82 Å and all at 9.39 Å", "energy_meV_per_magnetic_atom": 0.0}, {"order": "spins opposed in 2/3 of the U–U pairs at 8.82 Å and 2/3 at 9.39 Å", "energy_meV_per_magnetic_atom": 0.1}]}, "structure": {"cell": {"a": 8.822, "c": 23.681}, "sites": [["Rb", "3a", 0, 0, 0], ["Rb", "9e", 0.5, 0, 0], ["La", "9d", 0.5, 0, 0.5], ["U", "3b", 0, 0, 0.5], ["Se", "6c", 0, 0, 0.2353], ["Se", "18h", 0.1642, 0.8358, 0.568]], "relaxed_in": "r²SCAN+rVV10", "starting_structure": "a calculated one from the Alexandria database"}, "ground_state": {"method": "r²SCAN+rVV10", "program": "dft", "energy_above_hull_meV_per_atom": 1}, "notes_on_the_results": {"notes": ["By their coarse meshes of k-points, the list's energies can be several meV off.", "The magnetic order is undecided, since the orders that were compared may have ended in different structures or states. The values are for the one that ends lowest. Spins are opposed in 2/3 of the U–U pairs at 8.82 Å and in 1/3 at 9.39 Å. The spins form alternating (101) layers, 7.3 Å apart. With its spins parallel, the net moment is 3.00 μB per formula unit, which counts the spin outside the spheres too.", "This is the lowest state found from five collinear starts. The list's distances and energies, per U, are from rougher runs with fewer k-points, on the structure relaxed from parallel spins. With the full k-points, and relaxed only where that promised a gain, this state lies 13.1 meV per U below parallel spins. Relaxing this order promised next to no gain, so its structure is the one to which the parallel start relaxed. The list leaves out the state without moments, which lies at +1958.", "The spins lie far apart for so large a coupling. So the final difference probably comes from a distortion or a state that only one of the orders reached.", "The ground state's band edges weren't searched for again with spin–orbit coupling, so its gap with that may be too wide."]}}